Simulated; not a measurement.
{"material": "In(101) on WO₂(111) (tugarinovite structure)", "family": "metal films on metallic oxides", "design": {"metal": "In(101)", "substrate": "WO2(111)"}, "interface": "In(101) on WO₂(111) (tugarinovite structure)", "metal_structure": "body-centred tetragonal", "model": "A clean film on a clean face, at 0 K. It is strained to a common cell with at least six of its atoms to a layer, and never to a smaller one or a multiple of that, even where the two lattices match, so it usually meets the face at many different sites. The work of adhesion is the work to part them, or twice the metal's surface energy if that is less. The contact angle follows from it by the Young–Dupré equation.", "method": "r²SCAN+rVV10 with PAW at 450 eV, in the DFT code. The learned potential PET-MAD searched for the face's reconstruction and the film's placing, and DFT relaxed the lowest that it found, with the ceramic's lower half held and the film's outer layers rigid. There is no dipole correction. Each material's crystal and surface energy, and an insulator's band edges, were calculated once beforehand, and aren't among this design's timed runs.", "check_against_measurements": {"summary": "No measurement of wetting was found for these crystals, so the values are unchecked. On insulating oxides and halides, the same method's changes were 0.73 J/m² off, against 0.84 for predicting none.", "properties": {}}, "known_limit": "There is no Hubbard U, and no spin unless the metal is a magnet, so the oxide's metal ions at the cut face may be poorly described.", "work_of_adhesion_J_per_m2": 0.95, "work_to_part_J_per_m2": 0.95, "work_to_part_before_sides_relax_J_per_m2": 1.47, "work_to_part_by_PET_MAD_J_per_m2": 0.75, "given_back_as_sides_relax_J_per_m2": {"film": 0.26, "ceramic": 0.26}, "contact_angle_degrees": 33, "metal_surface_energy_J_per_m2": 0.52, "ceramic_surface_energy_mean_of_both_faces_J_per_m2": 2.12, "first_layer_above_highest_ceramic_atom_angstrom": 2.15, "first_layer_to_nearest_ceramic_atom": {"In–O": {"least_angstrom": 2.34, "mean_angstrom": 2.76, "film_atoms": 12, "film_atoms_near_the_least": 5, "near_means_within_angstrom": 0.35}, "In–W": {"least_angstrom": 2.97, "mean_angstrom": 3.2, "film_atoms": 12, "film_atoms_near_the_least": 8, "near_means_within_angstrom": 0.35}}, "in_the_top_angstrom_of_a_cell_of_the_bare_face": "4 O and 4 W", "area_angstrom2": 109.7, "film_principal_strains": [0.0017, -0.0395], "angle_as_laid_between_film_shortest_in_plane_bond_and_face_shortest_repeat_degrees": 11.0, "k_mesh": [3, 2, 1], "crystals": ["WO₂ is indexed in P21/c, with a = 5.550 Å, b = 4.898 Å, c = 5.660 Å, β = 120.7°, as DFT relaxed it. It started from the Crystallography Open Database's entry 1548686, which PET-MAD relaxed first."], "structure_relaxed_by_PET_MAD": {"cell_angstrom": [[9.744, 0.0, 0.0], [0.127, 11.256, 0.0], [0.0, 0.0, 30.271]], "elements": ["O", "O", "O", "O", "O", "O", "O", "O", "W", "W", "W", "W", "W", "W", "W", "W", "O", "O", "O", "O", "O", "O", "O", "O", "O", "O", "O", "O", "O", "O", "O", "O", "W", "W", "W", "W", "W", "W", "W", "W", "O", "O", "O", "O", "O", "O", "O", "O", "O", "O", "O", "O", "O", "O", "O", "O", "W", "W", "W", "W", "W", "W", "W", "W", "O", "O", "O", "O", "O", "O", "O", "O", "O", "O", "O", "O", "O", "O", "O", "O", "W", "W", "W", "W", "W", "W", "W", "W", "O", "O", "O", "O", "O", "O", "O", "O", "In", "In", "In", "In", "In", "In", "In", "In", "In", "In", "In", "In", "In", "In", "In", "In", "In", "In", "In", "In", "In", "In", "In", "In", "In", "In", "In", "In", "In", "In", "In", "In", "In", "In", "In", "In", "In", "In", "In", "In", "In", "In", "In", "In", "In", "In", "In", "In"], "positions_angstrom": [[8.556, 10.557, 5.549], [3.621, 4.929, 5.549], [3.515, 7.696, 5.564], [8.324, 2.068, 5.564], [3.521, 2.127, 5.54], [8.456, 7.755, 5.54], [3.762, 10.518, 5.5], [8.57, 4.89, 5.5], [7.28, 0.528, 6.347], [2.472, 6.156, 6.347], [4.708, 8.926, 6.296], [9.516, 3.298, 6.296], [4.653, 3.402, 6.317], [9.588, 9.03, 6.317], [2.529, 0.549, 6.277], [7.464, 6.177, 6.277], [5.902, 1.89, 6.783], [1.093, 7.518, 6.783], [6.139, 10.281, 6.818], [1.204, 4.653, 6.818], [1.343, 10.324, 6.73], [6.152, 4.696, 6.73], [5.966, 7.451, 6.776], [1.031, 1.823, 6.776], [3.743, 9.395, 7.881], [8.551, 3.767, 7.881], [3.498, 0.993, 7.881], [8.433, 6.621, 7.881], [8.269, 0.96, 7.936], [3.46, 6.588, 7.936], [3.657, 3.821, 7.915], [8.592, 9.449, 7.915], [2.433, 10.708, 8.442], [7.242, 5.08, 8.442], [4.844, 2.312, 8.478], [9.779, 7.94, 8.478], [4.866, 7.832, 8.479], [9.675, 2.204, 8.479], [7.2, 10.694, 8.521], [2.264, 5.066, 8.521], [1.027, 0.608, 9.221], [5.963, 6.236, 9.221], [6.224, 3.53, 9.251], [1.415, 9.157, 9.251], [6.122, 9.029, 9.259], [1.187, 3.401, 9.259], [5.734, 0.668, 9.335], [0.926, 6.296, 9.335], [3.767, 2.274, 10.234], [8.712, 7.917, 10.251], [8.261, 10.694, 10.275], [3.338, 5.052, 10.255], [3.437, 10.674, 10.247], [8.233, 5.064, 10.268], [3.821, 7.844, 10.238], [8.638, 2.23, 10.255], [7.283, 9.048, 11.086], [2.346, 3.412, 11.066], [4.773, 6.204, 11.047], [9.58, 0.586, 11.071], [4.68, 0.618, 11.088], [9.613, 6.258, 11.112], [2.461, 9.038, 11.073], [7.272, 3.421, 11.094], [5.908, 10.311, 11.623], [0.974, 4.677, 11.609], [6.171, 7.462, 11.585], [1.23, 1.848, 11.601], [6.095, 1.873, 11.609], [1.286, 7.509, 11.619], [1.072, 10.282, 11.598], [5.876, 4.659, 11.615], [8.505, 1.002, 12.732], [3.679, 6.622, 12.629], [3.525, 9.444, 12.679], [8.319, 3.824, 12.777], [8.36, 9.449, 12.756], [3.439, 3.814, 12.663], [3.597, 1.011, 12.682], [8.554, 6.646, 12.803], [7.089, 2.305, 13.305], [2.311, 7.937, 13.312], [4.918, 10.777, 13.331], [9.763, 5.144, 13.326], [4.862, 5.124, 13.296], [9.825, 10.739, 13.286], [2.209, 2.32, 13.306], [7.109, 7.946, 13.302], [5.791, 3.523, 13.988], [1.086, 9.183, 13.964], [6.046, 0.753, 13.963], [1.346, 6.336, 13.98], [1.25, 0.709, 13.972], [6.076, 6.379, 13.954], [5.846, 9.163, 14.008], [1.013, 3.567, 13.992], [4.177, 8.129, 15.664], [5.923, 11.318, 16.797], [4.303, 13.724, 15.626], [5.932, 5.739, 16.777], [8.066, 8.182, 16.049], [8.864, 11.005, 16.037], [8.169, 13.842, 16.063], [8.916, 5.383, 16.135], [10.984, 8.552, 16.841], [2.922, 10.969, 15.676], [11.132, 14.09, 16.801], [2.962, 5.293, 15.665], [4.352, 11.357, 19.473], [5.876, 14.253, 18.305], [4.426, 5.747, 19.49], [5.718, 8.579, 18.346], [7.715, 11.574, 19.41], [9.208, 14.261, 19.375], [7.888, 5.849, 19.352], [8.892, 8.756, 19.296], [11.019, 11.394, 18.46], [2.875, 14.208, 19.49], [11.142, 5.766, 18.358], [2.702, 8.528, 19.515], [2.771, 10.486, 22.072], [4.426, 13.3, 22.072], [2.707, 4.858, 22.072], [4.363, 7.672, 22.072], [6.019, 10.486, 22.072], [7.674, 13.3, 22.072], [5.955, 4.858, 22.072], [7.611, 7.672, 22.072], [9.267, 10.486, 22.072], [10.922, 13.3, 22.072], [9.203, 4.858, 22.072], [10.859, 7.672, 22.072], [4.543, 9.64, 24.771], [6.199, 12.454, 24.771], [4.606, 15.268, 24.771], [6.135, 6.826, 24.771], [7.791, 9.64, 24.771], [9.447, 12.454, 24.771], [7.854, 15.268, 24.771], [9.383, 6.826, 24.771], [11.039, 9.64, 24.771], [2.951, 12.454, 24.771], [11.102, 15.268, 24.771], [2.887, 6.826, 24.771]]}, "structure_relaxed_by_DFT": {"cell_angstrom": [[9.744, 0.0, 0.0], [0.127, 11.256, 0.0], [0.0, 0.0, 30.271]], "elements": ["O", "O", "O", "O", "O", "O", "O", "O", "W", "W", "W", "W", "W", "W", "W", "W", "O", "O", "O", "O", "O", "O", "O", "O", "O", "O", "O", "O", "O", "O", "O", "O", "W", "W", "W", "W", "W", "W", "W", "W", "O", "O", "O", "O", "O", "O", "O", "O", "O", "O", "O", "O", "O", "O", "O", "O", "W", "W", "W", "W", "W", "W", "W", "W", "O", "O", "O", "O", "O", "O", "O", "O", "O", "O", "O", "O", "O", "O", "O", "O", "W", "W", "W", "W", "W", "W", "W", "W", "O", "O", "O", "O", "O", "O", "O", "O", "In", "In", "In", "In", "In", "In", "In", "In", "In", "In", "In", "In", "In", "In", "In", "In", "In", "In", "In", "In", "In", "In", "In", "In", "In", "In", "In", "In", "In", "In", "In", "In", "In", "In", "In", "In", "In", "In", "In", "In", "In", "In", "In", "In", "In", "In", "In", "In"], "positions_angstrom": [[8.556, 10.557, 5.549], [3.621, 4.929, 5.549], [3.515, 7.696, 5.564], [8.324, 2.068, 5.564], [3.521, 2.127, 5.54], [8.456, 7.755, 5.54], [3.762, 10.518, 5.5], [8.57, 4.89, 5.5], [7.28, 0.528, 6.347], [2.472, 6.156, 6.347], [4.708, 8.926, 6.296], [9.516, 3.298, 6.296], [4.653, 3.402, 6.317], [9.588, 9.03, 6.317], [2.529, 0.549, 6.277], [7.464, 6.177, 6.277], [5.902, 1.89, 6.783], [1.093, 7.518, 6.783], [6.139, 10.281, 6.818], [1.204, 4.653, 6.818], [1.343, 10.324, 6.73], [6.152, 4.696, 6.73], [5.966, 7.451, 6.776], [1.031, 1.823, 6.776], [3.743, 9.395, 7.881], [8.551, 3.767, 7.881], [3.498, 0.993, 7.881], [8.433, 6.621, 7.881], [8.269, 0.96, 7.936], [3.46, 6.588, 7.936], [3.657, 3.821, 7.915], [8.592, 9.449, 7.915], [2.433, 10.708, 8.442], [7.242, 5.08, 8.442], [4.844, 2.312, 8.478], [9.779, 7.94, 8.478], [4.866, 7.832, 8.479], [9.675, 2.204, 8.479], [7.2, 10.694, 8.521], [2.264, 5.066, 8.521], [1.027, 0.608, 9.221], [5.963, 6.236, 9.221], [6.224, 3.53, 9.251], [1.415, 9.157, 9.251], [6.122, 9.029, 9.259], [1.187, 3.401, 9.259], [5.734, 0.668, 9.335], [0.926, 6.296, 9.335], [3.762, 2.285, 10.246], [8.707, 7.924, 10.268], [8.259, 10.708, 10.291], [3.336, 5.069, 10.269], [3.435, 10.696, 10.257], [8.236, 5.078, 10.279], [3.815, 7.866, 10.245], [8.632, 2.246, 10.266], [7.271, 9.046, 11.094], [2.332, 3.422, 11.068], [4.78, 6.22, 11.049], [9.582, 0.589, 11.077], [4.689, 0.631, 11.088], [9.621, 6.259, 11.114], [2.448, 9.054, 11.069], [7.261, 3.425, 11.095], [5.903, 10.304, 11.625], [0.976, 4.679, 11.614], [6.155, 7.473, 11.595], [1.226, 1.844, 11.601], [6.094, 1.877, 11.616], [1.291, 7.504, 11.617], [1.068, 10.288, 11.607], [5.872, 4.658, 11.611], [8.525, 1.042, 12.706], [3.709, 6.659, 12.64], [3.488, 9.473, 12.681], [8.293, 3.859, 12.74], [8.331, 9.486, 12.732], [3.403, 3.846, 12.67], [3.624, 1.043, 12.681], [8.577, 6.688, 12.751], [7.12, 2.298, 13.312], [2.317, 7.948, 13.297], [4.906, 10.788, 13.313], [9.727, 5.135, 13.331], [4.846, 5.134, 13.276], [9.784, 10.732, 13.298], [2.217, 2.329, 13.295], [7.143, 7.935, 13.312], [5.727, 3.46, 13.945], [1.028, 9.133, 13.958], [6.097, 0.702, 13.964], [1.4, 6.276, 13.94], [1.299, 0.655, 13.93], [6.14, 6.322, 13.946], [5.768, 9.098, 13.953], [0.946, 3.516, 13.973], [4.292, 8.323, 15.648], [5.897, 11.198, 16.571], [4.421, 13.882, 15.596], [5.972, 5.705, 16.549], [7.944, 8.401, 16.134], [8.901, 11.216, 16.097], [8.111, 14.074, 16.121], [9.023, 5.618, 16.185], [10.938, 8.509, 16.629], [2.785, 11.135, 15.692], [11.121, 14.033, 16.592], [2.863, 5.472, 15.646], [4.411, 11.302, 19.322], [5.833, 14.179, 18.29], [4.568, 5.678, 19.346], [5.644, 8.493, 18.428], [7.655, 11.74, 19.239], [9.273, 14.372, 19.233], [7.932, 5.975, 19.196], [8.876, 8.929, 19.179], [11.037, 11.344, 18.531], [2.829, 14.13, 19.339], [11.263, 5.694, 18.401], [2.588, 8.465, 19.371], [2.774, 10.521, 21.924], [4.429, 13.334, 21.924], [2.71, 4.893, 21.924], [4.366, 7.707, 21.924], [6.022, 10.521, 21.924], [7.677, 13.334, 21.924], [5.958, 4.893, 21.924], [7.614, 7.707, 21.924], [9.269, 10.521, 21.924], [10.925, 13.334, 21.924], [9.206, 4.893, 21.924], [10.862, 7.707, 21.924], [4.546, 9.674, 24.624], [6.201, 12.488, 24.624], [4.609, 15.302, 24.624], [6.138, 6.86, 24.624], [7.794, 9.674, 24.624], [9.449, 12.488, 24.624], [7.857, 15.302, 24.624], [9.386, 6.86, 24.624], [11.042, 9.674, 24.624], [2.954, 12.488, 24.624], [11.105, 15.302, 24.624], [2.89, 6.86, 24.624]]}, "run_times": ["search of a film's placings with PET-MAD (144 atoms): 155 s on 16 vCPUs (Intel Xeon).", "r²SCAN+rVV10 relaxation of a slab, 5 runs (48 to 144 atoms): 29 to 512 s each on 16 vCPUs (AMD EPYC, Intel Xeon)."]}